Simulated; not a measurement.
{"formula": "C4H14N2O7S2Zn", "space_group": "P-1", "property": "relaxed structure and formation energy", "method": {"name": "r²SCAN+rVV10", "program": "dft", "known_error": "On molecular and organic crystals with hydrogen in our tests, none with a Hubbard U, it put 14 formation energies 0.1 eV per atom below their measured enthalpies, and made volumes 5% too small, on average. Its competing phases and elements may have used any of our builds. Put on one zero, their energies agreed within 0.13 meV per atom in nine of ten, but about one magnetic run in fifty ended in another state."}, "notes": ["The hull is built from a list of measured and predicted phases of these elements, in the same method. Most of those were relaxed by a learned potential and then loosely by DFT, which in a few left the potential's cell as it was.", "The formation energy leaves out zero-point energy, which matters with so much hydrogen, and in our tests those of compounds rich in N–H bonds lay 0.06 to 0.19 eV per atom below their measured enthalpies.", "An organic compound can lie far above the hull and still keep, since its bonds change only over high barriers.", "The groups are judged by their atoms' distances, and leave out bonds to metals.", "A label such as N1 counts that element's sites, in the structure's order.", "The formation energy is relative to N₂ molecules, H₂ molecules, hcp Zn, graphite, O₂ molecules and orthorhombic S₈.", "Our list of phases has no other structure of this formula, so none was compared.", "The gap in r²SCAN+rVV10 is typically 20 to 30% too narrow, by our tests."], "values": {"formation_energy_eV_per_atom": -0.684, "energy_above_hull_meV_per_atom": 161, "cohesive_energy_eV_per_atom": 4.05, "band_gap_eV": 5.13, "gap_is_direct": false, "least_direct_gap_eV": 5.16, "density_g_per_cm3": 2.13, "volume_Å3_per_atom": 8.63, "magnetic_order": "none", "covalent_groups_of_non_metals_per_formula_unit": {"C4H12N2": 1, "H2O": 1, "SO3": 2}, "dimensions_of_bonding": 1, "is_polar": false, "nearest_neighbours_Å": {"H–O": 0.98, "N–H": 1.03, "H–C": 1.09, "O–S": 1.5, "Zn–O": 1.95}, "neighbours": {"N1 and N2": "2 H at 1.03 to 1.05 Å (107 to 109° apart) and 2 C at 1.49 Å (C–N–C 111 to 113°)", "H1 and H5": "1 O at 0.98 Å, facing 1 O at 1.80 to 1.84 Å (O–H···O 150 to 155°)", "H2, H3, H6, H7, H9, H10, H12 and H14": "1 C at 1.09 Å", "H4 and H13": "1 N at 1.03 to 1.04 Å, facing 1 O at 1.80 to 1.98 Å (N–H···O 141 to 154°)", "H8 and H11": "1 N at 1.04 to 1.05 Å, facing 1 O at 1.70 to 1.74 Å (N–H···O 156 to 171°)", "Zn": "4 O (2 at 1.95, 1 at 1.96 and 1 at 1.97 Å) [ZnO₄ tetrahedron, angles 103 to 123°]", "C1, C2, C3 and C4": "2 H at 1.09 Å (109 to 110° apart), 1 N at 1.49 Å and 1 C at 1.51 Å (N–C–C 109 to 111°)", "O1": "2 H at 0.98 Å (109° apart)", "O2 and O7": "1 S at 1.50 Å", "O3, O4, O5 and O6": "1 S at 1.54 to 1.57 Å and 1 Zn at 1.95 to 1.97 Å (S–O–Zn 123 to 126°)", "S1 and S2": "3 O at 1.50 to 1.57 Å"}, "lowest_mixture_of_other_formulas": [{"formula": "(NH4)2SO4", "space_group": "Pna2_1", "share_of_atoms": 0.5, "formation_energy_eV_per_atom": -0.92, "structure_is_from": "the Materials Project"}, {"formula": "H2O", "space_group": "R-3", "share_of_atoms": 0.3, "formation_energy_eV_per_atom": -1.067, "structure_is_from": "the Materials Project"}, {"formula": "C", "share_of_atoms": 0.133}, {"formula": "ZnS", "space_group": "F-43m", "share_of_atoms": 0.067, "formation_energy_eV_per_atom": -0.973, "structure_is_from": "the Materials Project"}], "energy_above_that_mixture_meV_per_atom": 161}, "measured": ["Measured at an unlisted temperature: a = 8.114 Å, b = 8.492 Å, c = 8.802 Å, α = 87.95°, β = 88.26° and γ = 63.30° (Tiwari et al., RSC Advances, 2015; COD 7223141). The relaxed volume is 4.3% smaller. In the measured cell, the relaxed fractional coordinates put every atom but H within 0.14 Å of its measured place, and every H within 0.33 Å. A measured place of H is often rough, above all where it was found with X-rays, which hardly see H and put it too near the atom that it is bonded to.", "Measured: volume 9.02 Å³/atom (296 K, diffraction)."], "structure": {"cell": {"a": 7.925, "b": 8.365, "c": 8.698, "alpha": 88.34, "beta": 89.46, "gamma": 64}, "sites": [["N", "2i", 0.0699, 0.3283, 0.0755], ["N", "2i", 0.3893, 0.6682, 0.5661], ["H", "2i", 0.0322, 0.0747, 0.3491], ["H", "2i", 0.0303, 0.4693, 0.2793], ["H", "2i", 0.0764, 0.2318, 0.8548], ["H", "2i", 0.0463, 0.2295, 0.1331], ["H", "2i", 0.1214, 0.9266, 0.7688], ["H", "2i", 0.1507, 0.6163, 0.079], ["H", "2i", 0.1748, 0.4726, 0.8338], ["H", "2i", 0.2141, 0.2894, 0.0713], ["H", "2i", 0.2324, 0.5681, 0.444], ["H", "2i", 0.2645, 0.7451, 0.3488], ["H", "2i", 0.2664, 0.7509, 0.6236], ["H", "2i", 0.4052, 0.4483, 0.6981], ["H", "2i", 0.4667, 0.7393, 0.5485], ["H", "2i", 0.4598, 0.4458, 0.231], ["Zn", "2i", 0.4976, 0.0058, 0.7517], ["C", "2i", 0.0026, 0.6448, 0.0853], ["C", "2i", 0.026, 0.5051, 0.8372], ["C", "2i", 0.3327, 0.6222, 0.4175], ["C", "2i", 0.4977, 0.509, 0.6664], ["O", "2i", 0.0657, 0.8535, 0.7256], ["O", "2i", 0.21, 0.0381, 0.4982], ["O", "2i", 0.3154, 0.9434, 0.8607], ["O", "2i", 0.336, 0.2149, 0.3515], ["O", "2i", 0.325, 0.9324, 0.1421], ["O", "2i", 0.3365, 0.2173, 0.6305], ["O", "2i", 0.42, 0.2917, 1.0035], ["S", "2i", 0.2138, 0.2162, 0.4937], ["S", "2i", 0.37, 0.811, 0.0028]], "relaxed_in": "r²SCAN+rVV10", "before_relaxation": {"source": "a measured one from the Crystallography Open Database", "space_group": "P-1", "cell": {"a": 8.114, "b": 8.492, "c": 8.802, "alpha": 87.95, "beta": 88.26, "gamma": 63.3}, "sites": [["N", "2i", 0.078, 0.3325, 0.0772], ["N", "2i", 0.3992, 0.6692, 0.5607], ["H", "2i", 0.012, 0.083, 0.33], ["H", "2i", 0.0445, 0.4822, 0.2602], ["H", "2i", 0.0571, 0.2458, 0.8704], ["H", "2i", 0.058, 0.253, 0.123], ["H", "2i", 0.118, 0.906, 0.765], ["H", "2i", 0.1344, 0.6186, 0.0629], ["H", "2i", 0.1418, 0.4709, 0.8215], ["H", "2i", 0.195, 0.298, 0.06], ["H", "2i", 0.2501, 0.5809, 0.4399], ["H", "2i", 0.284, 0.7284, 0.3523], ["H", "2i", 0.307, 0.747, 0.612], ["H", "2i", 0.4116, 0.4679, 0.6973], ["H", "2i", 0.453, 0.73, 0.542], ["H", "2i", 0.4638, 0.4484, 0.2473], ["Zn", "2i", 0.4948, 0.0037, 0.7515], ["C", "2i", 0.0052, 0.6455, 0.0745], ["C", "2i", 0.0124, 0.5015, 0.8382], ["C", "2i", 0.3408, 0.6238, 0.4174], ["C", "2i", 0.4955, 0.5155, 0.6638], ["O", "2i", 0.067, 0.8503, 0.7281], ["O", "2i", 0.2104, 0.0424, 0.5043], ["O", "2i", 0.324, 0.933, 0.8636], ["O", "2i", 0.3352, 0.2112, 0.3565], ["O", "2i", 0.3348, 0.9407, 0.138], ["O", "2i", 0.3389, 0.212, 0.6296], ["O", "2i", 0.4195, 0.2927, 0.999], ["S", "2i", 0.2166, 0.2146, 0.4984], ["S", "2i", 0.376, 0.8133, 0.0084]]}}, "notes_on_the_results": {"notes": ["DFT reaches this structure both by itself and after a learned potential has taken the relaxation's first steps. No distortion of lower symmetry was looked for, except any that an order of spins or orbitals brings, so the crystal may be unstable against one.", "Through its 4 O, Zn shares corners with 4 S. Through its 3 O, each S shares corners with 2 Zn. That count leaves out N and C.", "The strongest bonds, judged by their lengths, form chains and separate C₄H₁₂N₂ and H₂O groups, and the shortest contact between those is H–O at 1.70 Å. Between atoms other than H it is O–O at 2.70 Å.", "The relaxed crystal is itself among the listed phases, and the Materials Project or the COD lists a sample in its space group.", "No moments survive from a start with parallel spins.", "The band gap is indirect, from the zone-boundary point k = (0, 0, 0.5) to the zone-boundary point k = (0, 0.5, 0). The least direct gap lies at Γ. Here k is in the reciprocal axes of the conventional cell."]}, "run_times": {"relaxation_and_ground_state": ["The learned potential PET-MAD, first guess at the structure, which DFT may not use (60 atoms): 50 s on 4 vCPUs (AMD EPYC).", "r²SCAN+rVV10 single point, 2 runs (60 atoms, 3×3×3 k-mesh, spin-polarised): 18 to 22 s each on 16 vCPUs (AMD EPYC).", "r²SCAN+rVV10 relaxation, 4 runs (60 atoms): from 18 s (18 k-points, 5 steps) to 55 s (3×3×3 k-mesh, 14 steps) on 16 vCPUs (AMD EPYC), summing to 2.3 min.", "r²SCAN+rVV10 single point with band energies, 2 runs (60 atoms, 3×3×3 k-mesh): 26 s (bands at 60 k-points) and 40 s (bands at 107 k-points) on 16 vCPUs (AMD EPYC).", "Together these used 69 vCPU-minutes."]}}